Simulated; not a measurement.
{"formula": "Fe5Zn2Al", "space_group": "I4/mmm", "property": "optical response and colour of a metal", "method": {"name": "r²SCAN", "program": "dft", "known_error": "In our tests on 21 metals, its reflectance near 633 nm missed the measured one by 4 percentage points in the median, but by 19 to 28 in copper, TiN and AuAl₂, and in an earlier test by 38 in VN."}, "notes": ["The spectrum is that of independent particles, without local fields or spin–orbit coupling. The free electrons' damping isn't calculated, but taken as 0.1 eV. The transitions between bands are smeared by 0.1 eV, and their lifetimes, which would smooth peaks and dips, are left out.", "A reflectance is a flat surface's at normal incidence, and the colour is that of its mirror reflection in daylight. They and ε are means over polarisations. The film is free-standing and has that mean ε, and the sunlight is AM1.5G. The sphere is far smaller than the wavelength, and a value for a range is a mean over photon energy.", "These are the figures of the magnetic order that is given, and can change much with that order. The plasma energy and colour can be far off if the moments are false.", "The lowest plasmon is taken as the first energy at which ε₁ rises through zero with an ε₂ under 2, or under 5 if that zero is sharp. The strongest peak of energy loss can lie far higher. Over 8 eV ε₁ often grazes zero, so the plasmon can be many eV wide, and another zero could have counted. Its energy hasn't been tested against measurement.", "The remaining notes are on the crystal's structure and ground state.", "r²SCAN puts the magnetic metals Cr, Fe and Co too low in energy beside many of their compounds, so one that has been made can seem unstable, most of all where that element is among its competing phases.", "r²SCAN can give a metal moments that are too large, or that the real one lacks, and can choose the wrong order."], "structure": {"cell": {"a": 3.575, "c": 15.489}, "sites": [["Fe", "2a", 0, 0, 0], ["Fe", "8g", 0, 0.5, 0.1242], ["Zn", "4e", 0, 0, 0.2476], ["Al", "2b", 0, 0, 0.5]], "relaxed_in": "r²SCAN", "starting_structure": "a calculated one from the Alexandria database"}, "values": {"unscreened_plasma_energy_of_free_electrons_eV": 4.71, "polarisation_of_plasmon_and_onset": "none, as they are those of the mean ε", "lowest_plasmon_eV": 17.14, "interband_onset_eV": null, "reflectance_percent": {"450 nm": 54, "550 nm": 60, "633 nm": 62, "650 nm": 62}, "permittivity_at_633_nm": {"ε1": -6.3, "ε2": 19}, "interband_ε2": {"0.5 eV": 71, "0.75 eV": 68, "1 eV": 58, "1.25 eV": 31, "1.5 eV": 21, "2 eV": 18, "3 eV": 11, "5 eV": 6.8}, "plasmonic_quality_−ε1/ε2_at_633_nm": 0.34, "colour_CIELAB": {"L*": 82, "a*": 0, "b*": 5, "C*": 5}, "sunlight_absorbed_by_an_opaque_piece_percent": 35, "daylight_through_a_10_nm_film_percent": 25, "width_of_hyperbolic_range_eV": 0.0, "absorption_of_a_small_sphere_in_water_um2_per_um3": {"400 to 700 nm": 19, "700 to 1350 nm": 4.4}, "mean_interband_ε2_from_800_to_2500_nm": 50}, "ground_state": {"method": "r²SCAN", "program": "dft", "energy_above_hull_meV_per_atom": 25, "magnetic_order": "ferromagnetic"}, "notes_on_the_results": {"notes": ["The mean ε₁ first rises through zero at 4.58 eV, but with an ε₂ of 7.0 that is too damped to count as a plasmon. The lowest zero that is sharp, or has little loss, is the plasmon at 17.14 eV.", "The mean ε₂ of the transitions between bands is already over 1 at 0.3 eV, the lowest energy that is looked at, so no onset is given. A clear window, in which it stays under 1 just above the plasmon, is looked for only where the plasmon lies under 5 eV.", "At 633 nm, by axis, ε is −3.4 + 21i across c and −12 + 14i along c. Depending on the polarisation, it reflects 58% across c and 69% along c, a contrast of 12 points by the unrounded values.", "The absorption of a small sphere of it in water has no strong, clear peak between 0.5 and 5 eV, but rises to 60 μm² per μm³ by 5 eV. The sphere's plasmon needs ε₁ near −3.5 and a small ε₂.", "From 5.69 eV to 6.21 eV, ε₁ is negative for one polarisation and positive for another, and that is the widest of several such stretches. But to count as hyperbolic it has to be larger in size than ε₂ in both, and no such range is 0.05 eV wide. Within that stretch it comes nearest at 5.96 eV, where ε is −0.99 + 7.9i across c and 0.71 + 6.1i along c."]}, "run_times": {"this_property": ["r²SCAN single point with independent-particle optics (8 atoms, 1,125 k-points, 120 bands, k·p interpolation between the k-points, spin-polarised): 4.0 min on 4 vCPUs (AMD EPYC)."]}}